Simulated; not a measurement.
{"formula": "LaCu3Co4O12", "space_group": "Im-3", "property": "band gap", "method": {"name": "HSE06, without phonons or spin–orbit coupling, but for the values that name the coupling", "program": "dft", "known_error": "In our tests on eight compounds of Cr, Fe, Co or Ni without moments, HSE06's gap was always wider than the measured one, by 0.5 to 2.3 eV, about as much as it lay above plain r²SCAN's."}, "notes": ["If this gap lies between the filled and the empty d levels of Co, HSE06 may overstate it, since in pyrite it sets such levels over 1 eV farther apart than GW does (Zhang and Jiang, 2021, Front. Chem. 9, 747972).", "HSE06's band edges were sought on its k-mesh, at points where the ground state's bands lie at or near their edges, and where its own levels pointed to a narrower gap. So a place that symmetry doesn't fix is usually taken from those bands, and is only rough.", "Coordinates of k are in the reciprocal axes of the conventional cell.", "The remaining notes are on the crystal's structure and ground state.", "r²SCAN binds monovalent Cu in oxides too weakly against divalent Cu and the metal, by about 0.1 eV for each Cu atom in our test against measurement. So it makes Cu₂O unstable against CuO and Cu, though the real one is stable."], "structure": {"cell": {"a": 7.153}, "sites": [["La", "2a", 0, 0, 0], ["Cu", "6b", 0, 0.5, 0.5], ["Co", "8c", 0.25, 0.25, 0.25], ["O", "24g", 0, 0.1766, 0.3113]], "relaxed_in": "r²SCAN+U (U = 2.3 eV on Co)", "starting_structure": "a calculated one from the Alexandria database"}, "values": {"band_gap_eV": 2.13, "gap_type": "indirect, but nearly direct", "valence_top_at": "near k = (0.3, 0, 0)", "conduction_bottom_at": "Γ", "least_direct_gap_eV": 2.15, "least_direct_gap_at": "Γ", "band_gap_with_spin_orbit_eV": 2.11}, "ground_state": {"method": "r²SCAN+U", "program": "dft", "energy_above_hull_meV_per_atom": 15, "band_gap_eV": 0.87, "magnetic_order": "none"}, "notes_on_the_results": {"notes": ["At their nearest, the two edges' k-points lie 0.26 Å⁻¹ apart.", "The gap with spin–orbit coupling is HSE06's, less the 0.02 eV that the coupling takes from the gap in r²SCAN on this structure."]}, "run_times": {"this_property": ["HSE06 single point with band energies (20 atoms, 108 k-points, bands at 6 k-points): 73 s on 16 vCPUs (AMD EPYC).", "r²SCAN single point, 2 runs (20 atoms): 9 s (4×4×4 k-mesh) and 19 s (6×6×6 k-mesh) on 4 vCPUs (AMD EPYC).", "r²SCAN single point with band energies (20 atoms, 5×5×5 k-mesh, bands at 59 k-points): 10 s on 16 vCPUs (AMD EPYC).", "r²SCAN single point with band energies (20 atoms, 5×5×5 k-mesh, bands at 2 k-points): 10 s on 4 vCPUs (AMD EPYC).", "r²SCAN+SOC single point with band energies (20 atoms, 5×5×5 k-mesh, with a search for the band edges over many further k-points): 13 s on 16 vCPUs (AMD EPYC).", "Together these used 28 vCPU-minutes.", "Of these, the runs added for a hybrid functional (methods run: HSE06) used 19 vCPU-minutes.", "Of these, the runs added for a study of the band edges with spin–orbit coupling (methods run: r²SCAN, r²SCAN+SOC) used 8.7 vCPU-minutes.", "A calculation may also rest on runs that weren't added for it."]}}